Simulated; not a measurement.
{"formula": "Ba6P2N", "space_group": "P2_1/c", "property": "a calculation that gave no result", "of": {"calculation": "the spins' linear response", "settings": {"transition": "Curie", "functional": "r2SCAN"}}, "method": {"name": "the spins' linear response, for the crystal as relaxed in r²SCAN+rVV10", "program": "dft"}, "notes": ["The remaining notes are on the crystal's structure and ground state.", "r²SCAN+rVV10 can choose the wrong magnetic order, or give one to a crystal that really has none."], "caution": "The crystal's structure or ground state is in some doubt; see the notes after the results.", "structure": {"cell": {"a": 7.344, "b": 8.719, "c": 12.109, "beta": 124.95}, "sites": [["Ba", "4e", 0.1231, 0.0397, 0.2483], ["Ba", "4e", 0.2056, 0.7049, 0.0593], ["Ba", "4e", 0.3693, 0.1527, 0.0565], ["P", "4e", 0.3029, 0.1153, 0.7437], ["N", "2a", 0, 0, 0]], "relaxed_in": "r²SCAN+rVV10", "starting_structure": "a calculated one from the Alexandria database"}, "ground_state": {"method": "r²SCAN+rVV10", "program": "dft", "energy_above_hull_meV_per_atom": 16, "magnetic_order": "ferromagnetic", "kind_of_order_is_decided_in_this_method": false}, "notes_on_the_results": {"notes": ["The calculation in r²SCAN gave no ordering temperature. The response couldn't be completed, as happens where a moment dies on the finer mesh or the state is unstable, so there are no values.", "The remaining notes are on the crystal's structure and ground state.", "A distortion to a lower symmetry shifts atoms by up to 0.03 Å, which is averaged out in the structure that is given.", "In r²SCAN+rVV10, a gap as narrow as this crystal's is often half the real one, or less."]}, "run_times": {"this_calculation": ["r²SCAN single point (18 atoms, 24 k-points, spin-polarised, light settings): 11 s on 16 vCPUs (AMD EPYC).", "r²SCAN single point with exchange couplings, stopped by an error (18 atoms, 54 k-points, spin-polarised): 10 min on 16 vCPUs (AMD EPYC).", "Together these used 2.7 vCPU-hours."]}}